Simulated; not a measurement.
{"material": "amorphous Mg₅₀Si₅₀ oxynitride with 20% N", "family": "silicate glasses and oxynitrides", "design": {"base": "Si", "second": "Mg", "second_percent": 50, "third": null, "third_percent": 0, "fourth": null, "fourth_percent": 0, "nitrogen": 20}, "nominal_atomic_percent": {"Mg": 21.15, "N": 11.54, "O": 46.15, "Si": 21.15}, "method": "One cell of this glass, which learned potentials quenched from the melt and DFT then relaxed. One cell's values scatter about the glass's. Springs kept the hot anions from pairing. So fast a quench leaves more disorder than a real glass has, and the composition may really crystallise or unmix. VASP then calculated the cells in r²SCAN+rVV10 at one k-point, without spin. A cell counts as relaxed if no force is over 0.15 eV/Å. A learned potential proposes how the ions follow a strain or a field, and directions in which it slides are pinned. That can leave one cell's modulus a fifth too high. The moduli are Voigt's averages, an upper bound. Neighbours are counted within 1.32 times the cation's usual distance to its three nearest anions, and their means are over the cations. The mean bond length averages each kind of bond's median. The formation energy is from the elements' crystals and molecules, whose runs had their own cutoff and k-meshes, with no correction. The electrons' responses are plain r²SCAN's. The spectrum is of independent electrons on a finer mesh, with the empty bands raised by HSE06's shift. Tauc's line is fitted where α is 30,000 to 200,000 per cm, and no gap is given where it ends well below the cells' lowest transitions. The index is at 633 nm, from ε∞ in a finite field, with that spectrum's dispersion.", "check_against_measurements": {"summary": "Against measurements on dense films and bulk glasses of oxides and oxynitrides, this method's mean error, and its root-mean-square error in a change, were: density 1% low and 5% (45 cases); Young's modulus 18% low and 21% (29 cases); index 1% high and 3% (34 cases); dielectric constant κ 3% low and 37% (76 cases); Tauc gap 13% low and 23% (31 cases, and 1 with no value). Over amorphous materials of all sorts, they were 1% high and 2% for 50 bond lengths, and 1% high and 13% for 53 coordination numbers. No formation energy or thermal conductivity was compared.", "properties": {"density": {"bar": "met", "least_change_taken_as_resolved": "12%"}, "Young's modulus": {"bar": "missed, with an error in a change of 21% (23% among films), against a bar of 11% and 64% for predicting no change", "least_change_taken_as_resolved": "26%"}, "refractive index": {"bar": "missed, with an error in a change of 4.1% among films, against a bar of 3.5% and 19% for predicting no change", "least_change_taken_as_resolved": "7%"}, "dielectric constant κ": {"bar": "missed, with an error in a change of 37% (45% among films), against a bar of 15% and 90% for predicting no change", "least_change_taken_as_resolved": "45%"}, "Tauc gap": {"bar": "missed, with an error in a change of 23%, against a bar of 9% and 39% for predicting no change", "least_change_taken_as_resolved": "26%"}, "mean bond length": {"bar": "missed, with an error in a change of 2.7% among films, against a bar of 2% and 22% for predicting no change", "least_change_taken_as_resolved": "4%"}, "mean coordination number": {"bar": "missed, with an error in a change of 13% (15% among films), against a bar of 10% and 69% for predicting no change", "least_change_taken_as_resolved": "17%"}}}, "atoms_in_the_cell": {"Mg": 22, "N": 12, "O": 48, "Si": 22}, "density_g_per_cm3": 2.806, "youngs_modulus_gpa": 116.355, "mean_coordination": 4.341, "mean_bond_length_angstrom": 1.874, "formation_energy_ev_per_atom": -2.575, "bulk_modulus_gpa": 85.873, "shear_modulus_gpa": 45.659, "failures": [], "structure_from_the_learned_potential": {"cubic_cell_side_angstrom": 10.747, "positions_angstrom": {"Mg": [[2.315, 7.785, 2.445], [9.082, 1.493, 5.522], [3.882, 10.186, 2.125], [1.978, 7.372, 5.859], [1.024, 2.842, 4.729], [8.117, 2.907, 0.751], [9.153, 6.845, 5.074], [8.365, 6.954, 10.365], [5.648, 1.755, 10.458], [2.427, 3.464, 9.941], [5.235, 7.72, 10.426], [7.973, 3.364, 7.568], [3.642, 1.865, 5.079], [9.395, 9.289, 7.393], [0.131, 1.857, 7.678], [7.545, 9.98, 1.388], [4.49, 4.474, 7.479], [10.275, 3.51, 9.796], [6.307, 0.485, 4.238], [2.262, 0.565, 9.812], [3.897, 9.142, 7.899], [0.61, 5.768, 1.189]], "N": [[7.568, 0.942, 0.236], [0.235, 7.095, 2.862], [8.688, 8.866, 2.782], [10.187, 3.118, 6.083], [8.201, 7.599, 8.342], [0.673, 4.381, 2.892], [1.415, 9.534, 10.22], [2.525, 6.316, 3.994], [0.278, 5.903, 5.434], [7.749, 10.406, 8.226], [6.574, 4.938, 8.039], [10.725, 10.303, 4.232]], "O": [[8.631, 4.845, 9.907], [4.899, 2.857, 1.49], [5.648, 8.694, 8.541], [9.978, 8.186, 0.503], [9.053, 2.102, 8.873], [9.716, 10.376, 9.73], [3.545, 8.095, 9.577], [7.204, 8.754, 10.563], [1.486, 9.167, 6.266], [0.78, 1.679, 2.964], [5.076, 7.818, 4.337], [1.933, 7.076, 0.656], [2.046, 9.808, 2.619], [7.065, 4.266, 2.132], [2.214, 2.815, 1.205], [4.238, 8.233, 1.794], [3.75, 0.723, 0.619], [6.549, 7.011, 6.286], [10.565, 10.595, 1.454], [0.972, 4.832, 10.28], [6.601, 3.396, 10.284], [2.8, 4.919, 8.473], [6.443, 7.007, 2.264], [3.621, 1.237, 3.138], [6.422, 6.153, 10.45], [8.201, 0.249, 4.333], [3.98, 2.509, 9.462], [3.817, 7.693, 6.597], [2.831, 3.634, 4.695], [4.523, 5.461, 5.662], [8.781, 6.323, 1.531], [8.734, 5.46, 6.676], [5.687, 10.722, 6.052], [5.993, 2.4, 3.866], [10.149, 2.947, 0.961], [4.174, 2.588, 6.835], [4.73, 4.748, 3.219], [1.228, 7.132, 8.843], [9.046, 8.704, 5.538], [10.352, 0.225, 6.74], [8.044, 5.793, 4.015], [1.797, 1.107, 5.57], [0.152, 4.836, 7.965], [5.739, 1.181, 8.432], [7.485, 1.811, 6.566], [1.12, 2.165, 9.286], [5.912, 9.793, 2.757], [3.301, 0.283, 8.154]], "Si": [[6.649, 0.573, 7.194], [0.857, 10.518, 5.717], [9.118, 9.656, 4.206], [3.568, 5.019, 4.338], [0.865, 5.809, 3.818], [0.664, 3.002, 1.969], [4.182, 1.632, 8.117], [5.023, 7.064, 5.766], [0.737, 10.732, 2.798], [7.538, 5.833, 2.55], [10.657, 9.676, 0.103], [2.043, 7.99, 10.072], [7.475, 6.306, 7.438], [7.164, 8.882, 8.901], [3.552, 1.944, 1.695], [5.495, 8.174, 2.83], [10.275, 4.761, 6.432], [5.705, 3.526, 2.791], [9.638, 7.706, 2.098], [8.444, 0.692, 9.562], [1.357, 5.528, 8.831], [6.957, 4.828, 9.716]]}}, "structure_relaxed_by_dft": {"cubic_cell_side_angstrom": 10.732, "positions_angstrom": {"Mg": [[2.314, 7.773, 2.435], [9.041, 1.528, 5.534], [3.896, 10.16, 2.101], [1.967, 7.367, 5.851], [1.027, 2.846, 4.711], [8.113, 2.885, 0.742], [9.119, 6.839, 5.091], [8.354, 6.956, 10.353], [5.636, 1.751, 10.435], [2.425, 3.462, 9.928], [5.224, 7.715, 10.42], [7.935, 3.378, 7.633], [3.616, 1.848, 5.078], [9.393, 9.291, 7.393], [0.162, 1.867, 7.647], [7.528, 9.96, 1.385], [4.489, 4.463, 7.458], [10.263, 3.506, 9.776], [6.302, 0.471, 4.217], [2.248, 0.563, 9.801], [3.869, 9.123, 7.892], [0.606, 5.744, 1.194]], "N": [[7.553, 0.934, 0.24], [0.248, 7.081, 2.84], [8.663, 8.839, 2.794], [10.189, 3.122, 6.065], [8.186, 7.6, 8.334], [0.665, 4.362, 2.911], [1.413, 9.514, 10.207], [2.527, 6.304, 3.985], [0.272, 5.914, 5.433], [7.739, 10.403, 8.211], [6.544, 4.959, 8.037], [10.725, 10.258, 4.224]], "O": [[8.616, 4.855, 9.864], [4.895, 2.846, 1.466], [5.634, 8.7, 8.51], [9.944, 8.183, 0.496], [9.046, 2.106, 8.875], [9.699, 10.354, 9.704], [3.541, 8.074, 9.562], [7.176, 8.741, 10.55], [1.466, 9.155, 6.305], [0.787, 1.665, 2.96], [5.054, 7.831, 4.333], [1.93, 7.052, 0.655], [2.064, 9.794, 2.606], [7.064, 4.254, 2.099], [2.212, 2.812, 1.208], [4.246, 8.202, 1.777], [3.74, 0.713, 0.606], [6.551, 7.016, 6.264], [10.554, 10.581, 1.448], [0.976, 4.82, 10.265], [6.605, 3.38, 10.245], [2.794, 4.911, 8.441], [6.443, 6.967, 2.3], [3.627, 1.23, 3.136], [6.409, 6.148, 10.47], [8.201, 0.268, 4.329], [3.978, 2.519, 9.448], [3.803, 7.68, 6.588], [2.834, 3.627, 4.69], [4.533, 5.453, 5.646], [8.772, 6.313, 1.521], [8.72, 5.467, 6.681], [5.685, 10.714, 6.028], [6.029, 2.378, 3.814], [10.137, 2.951, 0.96], [4.174, 2.582, 6.818], [4.732, 4.733, 3.202], [1.207, 7.123, 8.836], [9.018, 8.701, 5.546], [10.317, 0.242, 6.723], [8.088, 5.729, 4.006], [1.783, 1.108, 5.561], [0.142, 4.821, 7.959], [5.713, 1.157, 8.43], [7.46, 1.843, 6.592], [1.12, 2.159, 9.277], [5.912, 9.773, 2.742], [3.28, 0.282, 8.143]], "Si": [[6.634, 0.579, 7.186], [0.844, 10.501, 5.717], [9.105, 9.646, 4.207], [3.571, 5.013, 4.326], [0.863, 5.804, 3.818], [0.664, 2.995, 1.974], [4.165, 1.629, 8.107], [5.019, 7.063, 5.756], [0.743, 10.706, 2.795], [7.552, 5.801, 2.547], [10.64, 9.661, 0.097], [2.038, 7.972, 10.06], [7.459, 6.31, 7.437], [7.148, 8.881, 8.883], [3.549, 1.933, 1.689], [5.498, 8.15, 2.827], [10.255, 4.761, 6.419], [5.706, 3.516, 2.761], [9.627, 7.695, 2.098], [8.43, 0.692, 9.551], [1.351, 5.518, 8.811], [6.934, 4.834, 9.712]]}}, "run_times": ["melt and quench on the learned potential PET-MAD-S 1.6 (with VASP's single points, to correct its pressure), 6 runs (104 atoms): 4,289 to 4,578 s each on 4 vCPUs (Intel Xeon).", "r²SCAN+rVV10 relaxation in VASP, 6 runs (104 atoms): 261 to 435 s each on 16 vCPUs (AMD EPYC, Intel Xeon).", "r²SCAN response to a field in VASP, 4 runs (104 atoms): 686 to 1,147 s each on 16 vCPUs (AMD EPYC).", "r²SCAN+rVV10 force constants in VASP, 4 runs (104 atoms): 374 to 498 s each on 16 vCPUs (AMD EPYC, Intel Xeon).", "r²SCAN+rVV10 elastic constants in VASP, 6 runs (104 atoms): 556 to 971 s each on 16 vCPUs (AMD EPYC).", "HSE06 levels in VASP, 4 runs (104 atoms): 77 to 151 s each on 16 vCPUs (AMD EPYC, Intel Xeon).", "r²SCAN optical spectrum in VASP, 4 runs (104 atoms): 385 to 596 s each on 16 vCPUs (AMD EPYC, Intel Xeon)."]}